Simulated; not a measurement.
{"property": "XPS core-level shifts at a defect", "host": "fluorite CaF₂", "formula": "CaF2", "space_group": "Fm-3m", "defect": "Na on a site of Ca", "symbol": "Na_Ca(-1)", "charge": -1, "series": ["Core-level shifts of the host's atoms around a guest on a site of Ca in fluorite CaF₂"], "method": "Every value is calculated by DFT, and not measured, in the plane-wave PAW program VASP 6.6.1. The cell has 120 sites, on a lattice from r²SCAN in our DFT code, with one mean-value k-point, a cutoff of 410 eV, a finer grid for the density than usual and the PAW files Ca_sv, F and Na_pv. The start is the lowest state of this charge in an earlier search of many sites, shapes and spins, in r²SCAN and HSE06. Its relaxation is in the meta-GGA r²SCAN, as a closed shell. That state's bonds, charges and core levels are used to choose at most three atoms, within 5.5 Å of the defect. On that structure, r²SCAN, the screened hybrid HSE06 and the GGA PBEsol give each one's binding energy as the difference of two total energies (ΔSCF), without and with a whole core hole. Its electron leaves the cell, the valence electrons relax, and the atoms and the other core electrons are held. The hole has no spin, and there is no spin–orbit coupling. Such an energy holds a constant of the PAW file, so only its shift is given, from a reference in the same supercell. Our own code aligns each cell with the perfect one by its far atoms' core levels, and takes out the potential of a charged defect's images, as Kumagai and Oba's point charges (Phys. Rev. B 89, 195205) in the crystal's calculated static permittivity. Bader charges are from critic2, with the smooth valence density summed in the whole density's basins, so they can differ from all-electron ones. The warm-ups start from neutral atoms' density, which in a charged cell draws a harmless warning from VASP's mixer (BRMIX).", "definitions": "A positive shift is to a higher binding energy. It's that between two peaks of one sample, with one Fermi level, in the limit of few defects. A defect that moves the Fermi level also moves all the peaks together, which isn't counted. A charged defect's own potential is counted, with no screening by free carriers or by a nearby defect of the other sign. The initial-state part is from the Kohn–Sham core level in the ground state, and the screening part is the rest, which is negative where the electrons screen the hole better than at the reference. The final state is the one that an SCF with a closed shell reached, and there are no satellites, widths or intensities. Few atoms lie beside a dilute defect, so a shift doesn't show that its peak could be seen. A small v is a vacancy.", "lab_check": "This method missed its lab check, whose mark was a mean miss of 25%. On 36 shifts of a host's atom with one or two known bonds changed, r²SCAN's mean miss was 0.63 eV, or 56% of the measured shifts' mean size (59% in HSE06 and 52% in PBEsol). Of the 34 that were measured at 0.3 eV or more, it gave 33 the right sign and 1 almost no shift, but it gave the smaller shift of Si–H in silicon the wrong sign. All are lines of O, C, Si, Ge or As, so no metal's line was checked, and none was measured at a lone defect in a bulk crystal. They are of the same bond at a surface, at an interface or in a film, where its strain, screening and charge differ. Our shift was too large in 13 of the 14 where our defect was charged (mostly O–H), and too small in 15 of the 22 where it was neutral. On 6 shifts between two forms of a guest, mostly in heavily doped or implanted samples, r²SCAN's mean miss was 2.55 eV (89%), with every sign right. Most of that miss is from two shifts in SiO₂ between forms of opposite charge, which it made about 2.5 times too large.", "known_error": "In our tests in r²SCAN, a cell about twice as large moved 35 shifts at 16 charged defects by a mean 0.02 eV (1.5% of their mean size) and at most 0.08, and 12 shifts at 6 neutral ones by a mean 0.04 eV (6%) and at most 0.15, at a deep defect in silicon. A cutoff of 600 eV with harder PAW files for the light elements moved 20 shifts by a mean 0.01 eV (0.7%). Like atoms' core levels in the perfect cells differ by up to 0.04 eV, and mostly by under 0.01, so a shift of under 0.1 eV means little. Searching 61 defects again, with three times the random moves, found a lower state at 7 of their 183 stable charges (4%).", "notes": ["Na's own line isn't given, as this defect is the reference for Na's other forms in this crystal."], "lines": [{"line": "F 1s", "atom": "F4", "which": "the F whose bonds the defect changes most, or one of several such, which is on or near a site of its own, 2.4 Å from the nearest part of the defect", "neighbours_in_r²SCAN": "3 Ca at 2.30 Å and 1 Na at 2.43 Å", "Bader_charge_in_r²SCAN_e": -0.84, "against": "the line of F in the perfect crystal", "shift_eV": {"r²SCAN": -0.9, "HSE06": -0.92, "PBEsol": -0.86}, "agreement_between_methods": "The three methods agree on the sign. They span 0.06 eV, or 7% of their mean size.", "parts_in_r²SCAN_eV": {"initial_state": -0.93, "screening": 0.03}, "alignment_and_images_included_in_r²SCAN_eV": -0.52, "reference_sites_in_r²SCAN": [{"neighbours": "4 Ca at 2.35 Å", "Bader_charge_e": -0.85}]}, {"line": "Ca 2p", "atom": "Ca14", "which": "of the Ca at and around the defect, the one with the largest initial-state shift, which is on or near a site of its own, 3.8 Å from the nearest part of the defect", "neighbours_in_r²SCAN": "8 F at 2.30 to 2.38 Å", "Bader_charge_in_r²SCAN_e": 1.69, "against": "the line of Ca in the perfect crystal", "shift_eV": {"r²SCAN": -0.55, "HSE06": -0.55, "PBEsol": -0.54}, "agreement_between_methods": "The three methods agree on the sign. They span 0.01 eV, or 2% of their mean size.", "parts_in_r²SCAN_eV": {"initial_state": -0.54, "screening": -0.01}, "alignment_and_images_included_in_r²SCAN_eV": -0.5, "reference_sites_in_r²SCAN": [{"neighbours": "8 F at 2.35 Å", "Bader_charge_e": 1.69}]}], "structure_in_r²SCAN": {"shape": "One Na lies on an 8-fold site of Ca, with 8 F at 2.42 to 2.43 Å.", "largest_force_eV_per_Å": 0.02, "triplet_above_the_closed_shell_at_this_structure_and_k_point_eV": 8.24, "nearest_and_most_shifted_atoms": {"columns": "atom, x, y and z (Å from the defect's middle), Bader charge (e), and initial-state shift (eV; Ca 2p and F 1s) from its own site in the perfect crystal, or for one of the defect's own atoms from its reference", "rows": ["Na1 0.000 0.000 0.000 +0.91 –", "F2 -1.400 -1.400 -1.399 -0.84 -0.93", "F3 -1.403 1.408 -1.398 -0.84 -0.93", "F4 1.404 1.403 1.403 -0.84 -0.93", "F5 1.407 -1.402 -1.401 -0.84 -0.93", "F6 -1.403 -1.399 1.409 -0.84 -0.93", "F7 1.408 1.401 -1.405 -0.84 -0.93", "F8 -1.404 1.405 1.407 -0.84 -0.93", "F9 1.408 -1.407 1.403 -0.84 -0.93", "Ca10 0.006 -2.690 -2.688 +1.69 -0.54", "Ca11 -2.692 0.003 -2.686 +1.69 -0.54", "Ca12 -2.692 -2.687 0.004 +1.69 -0.54", "Ca13 0.002 2.694 -2.690 +1.69 -0.53", "Ca14 2.696 2.689 0.001 +1.69 -0.54", "Ca15 -0.002 2.692 2.693 +1.69 -0.54", "Ca16 2.696 -0.001 2.690 +1.69 -0.54"]}, "primitive_cell_Å": ["2.7193 -2.7193 0.0000", "-2.7193 0.0000 -2.7193", "2.7193 2.7193 0.0000"], "supercell_matrix": [[-4, -3, -1], [-2, 2, 1], [-2, -3, -4]], "nearest_image_Å": 12.8}, "run_times": ["r²SCAN relaxation in VASP, with core levels and a triplet's single point (120 atoms): 1,519 s on 16 vCPUs (AMD EPYC).", "r²SCAN relaxation of the perfect cell in VASP, with core levels (120 atoms): 323 s on 16 vCPUs (Intel Xeon).", "r²SCAN single point in VASP, and its Bader charges in critic2, 2 runs (120 atoms): 353 to 381 s each on 16 vCPUs (Intel Xeon).", "r²SCAN single points without a core hole and with each, in VASP, from a semilocal warm-up, 3 runs (120 atoms): 378 to 835 s each on 16 vCPUs (AMD EPYC, Intel Xeon).", "HSE06 single point without a core hole, in VASP, from a semilocal warm-up, 2 runs (120 atoms): 789 to 820 s each on 16 vCPUs (AMD EPYC).", "HSE06 single point with a core hole, in VASP, from a semilocal warm-up, 4 runs (120 atoms): 883 to 1,264 s each on 16 vCPUs (AMD EPYC, Intel Xeon).", "PBEsol single points without a core hole and with each, in VASP, from a semilocal warm-up, 3 runs (120 atoms): 136 to 261 s each on 16 vCPUs (AMD EPYC).", "PBEsol single point without a core hole, in VASP, from a semilocal warm-up (120 atoms): 75 s on 16 vCPUs (AMD EPYC)."]}